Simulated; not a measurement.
{"formula": "DyCrTeO6", "space_group": "P-31c", "property": "effective masses", "method": {"name": "r²SCAN+U without spin–orbit coupling or phonons, as the bare bands' conductivity masses, averaged over each edge's carriers at 300 K", "program": "Our DFT code and BoltzTraP2 26.3.1"}, "notes": ["A carrier's mass is the harmonic mean over directions.", "The distance to the next band is the least at one k-point, among the states within 0.1 eV of the edge.", "The masses are averaged over magnetic domains.", "Real 4f levels, which are left out, can lie within the gap, and then take the place of a band edge.", "The moments are held in their order, which a real crystal may have lost at 300 K. Another order, even of nearly the same energy, can halve or double a heavy mass.", "These masses can depend strongly on the U, and with the same U two codes differed by a quarter in one of our tests. Real carriers in such a crystal may hop as small polarons, which are left out.", "The remaining notes are on the crystal's structure and ground state.", "Dy is calculated as trivalent, with its 4f electrons held in the core, so their moment and levels are left out. Its PAW file is pslibrary's, regenerated with an added f projector that was set by agreement with VASP.", "In our tests on oxides, the gap in r²SCAN with a U missed measured ones by 0.5 eV on average, and was about as often too wide as too narrow.", "The ground state's values with spin–orbit coupling are our DFT code's without it, plus the changes that VASP finds in r²SCAN+U, since our DFT code can't add it with our PAW files that hold 4f electrons in the core.", "r²SCAN+U can choose the wrong magnetic order, or give one to a crystal that really has none."], "caution": "Some of these results are doubtful; see the notes after them.", "values": {"electron_mass_mₑ": 0.93, "electron_masses_by_direction_mₑ": {"in the ab plane": 0.86, "along c": 1.1}, "electron_density_of_states_mass_mₑ": 0.89, "effective_density_of_conduction_states_at_300_K_per_cm3": 2.1e+19, "distance_to_the_next_conduction_band_of_its_spin_eV": 0.0, "hole_mass_mₑ": 4.5, "hole_masses_by_direction_mₑ": {"in the ab plane": 4.1, "along c": 5.8}, "hole_density_of_states_mass_mₑ": 5.5, "effective_density_of_valence_states_at_300_K_per_cm3": 3.3e+20, "distance_to_the_next_valence_band_of_its_spin_eV": 0.0}, "structure": {"cell": {"a": 5.119, "c": 9.716}, "sites": [["Dy", "2b", 0, 0, 0], ["Cr", "2c", "1/3", "2/3", 0.25], ["Te", "2d", "2/3", "1/3", 0.25], ["O", "12i", 0.009, 0.3653, 0.6401]], "relaxed_in": "r²SCAN+U (U = 1 eV on Cr)", "starting_structure": "a calculated one from the Materials Project"}, "ground_state": {"method": "r²SCAN+U", "program": "our DFT code", "energy_above_hull_meV_per_atom": 0, "magnetic_order_without_4f_moments": "antiferromagnetic"}, "notes_on_the_results": {"notes": ["The magnetic cell is twice as large as the crystal's primitive cell. That folds the bands, so the next band can be the same one, brought from another wavevector.", "The remaining notes are on the crystal's structure and ground state.", "Learned potentials relaxed some other structures of this formula and put them higher, and DFT didn't calculate them, so one may still be lower."], "on_the_method": {"known_error": "We have no test on magnets or on bands as narrow as its holes', whose masses depend strongly on the functional and the U, and whose real carriers often hop as small polarons."}}, "run_times": {"this_property": ["Our DFT code, r²SCAN+U single point with band energies, 5 runs (36 atoms, 128 k-points, spin-polarised): from 65 s (bands at 46 k-points) to 3.0 min (bands at 320 k-points) on 16 vCPUs (AMD EPYC), summing to 11 min.", "BoltzTraP2, band interpolation and Boltzmann transport (36 atoms, 20 bands, 392 irreducible k-points): 10 s on 4 vCPUs (AMD EPYC).", "Together these used 3.0 vCPU-hours."]}}